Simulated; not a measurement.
{"formula": "CrCoIr2", "space_group": "Pmmn", "property": "magnetic ground state among collinear orders", "method": {"name": "r²SCAN", "program": "dft", "known_error": "On metals of V to Ni other than oxides and halides in our tests, it told rightly whether a magnet has a net moment or is an antiferromagnet in 82 of 96, made strong magnets' net moments 14% too large on average, and gave moments to 13 of 22 that have no magnetic order. Its competing phases and elements may have used any of our builds. Put on one zero, their energies agreed within 0.13 meV per atom in nine of ten, but about one magnetic run in fifty ended in another state."}, "notes": ["The moments are spins alone, and a site's is that within a sphere whose radius is about 0.4 of its atom's shortest bond.", "The values with spin–orbit coupling rest on a further run, with no atom moved and the spins started along c. All the others leave it out.", "Moments that are too large can reverse the polarisation's sign, as they do in iron.", "r²SCAN puts the magnetic metals Cr, Fe and Co too low in energy beside many of their compounds, so one that has been made can seem unstable, most of all where that element is among its competing phases.", "In our tests r²SCAN made most magnetic metals' net moments too large, a few by over half. A weak moment can be several times too large, and even a large one may not be real."], "caution": "Some of these results are doubtful; see the notes after them.", "structure": {"origin_choice": 2, "cell": {"a": 4.226, "b": 5.457, "c": 4.514}, "sites": [["Cr", "2a", 0.25, 0.25, 0.1777], ["Co", "2b", 0.25, 0.75, 0.1708], ["Ir", "4e", 0.25, 0.0035, 0.6844]], "relaxed_in": "r²SCAN", "starting_structure": "a calculated one from the Open Quantum Materials Database"}, "values": {"magnetic_order": "ferrimagnetic", "kind_of_order_is_decided_in_this_method": true, "net_moment_μB_per_formula_unit": 0.66, "magnetisation_T": 0.15, "site_moments_μB": {"Cr": -2.18, "Co": 2.04, "Ir": 0.49}, "spin_polarisation_at_fermi_level_percent": -41, "with_spin_orbit": {"sizes_of_spin_moments_μB": {"Cr": 2.18, "Co": 2.02, "Ir": 0.49}, "net_spin_moment_μB_per_formula_unit": 0.62}, "without_it_on_the_same_k_points": {"sizes_of_spin_moments_μB": {"Cr": 2.19, "Co": 2.04, "Ir": 0.5}, "net_spin_moment_μB_per_formula_unit": 0.66}, "list_of_orders": [{"order": "the ground state's order (spins opposed in all of the Co–Cr pairs at 2.63 Å, all at 2.73 Å and all at 3.62 Å)", "energy_meV_per_magnetic_atom": 0}, {"order": "spins opposed in all of the Co–Cr pairs at 2.63 Å, all at 2.73 Å and none at 3.62 Å", "energy_meV_per_magnetic_atom": 63}, {"order": "spins opposed in all of the Co–Cr pairs at 2.63 Å, half at 2.73 Å and none at 3.62 Å", "energy_meV_per_magnetic_atom": 97}, {"order": "spins opposed in all of the Co–Cr pairs at 2.63 Å, half at 2.73 Å and all at 3.62 Å", "energy_meV_per_magnetic_atom": 105}]}, "ground_state": {"method": "r²SCAN", "program": "dft", "energy_above_hull_meV_per_atom": 51}, "notes_on_the_results": {"notes": ["By their coarse meshes of k-points, the list's energies can be several meV off.", "The polarisation is averaged over about 0.1 eV, and is negative since it favours the minority spin.", "Spins are opposed in all of the Co–Cr pairs at 2.63 Å and in all at 2.73 Å.", "This is the lowest state found from 22 collinear starts. The list's distances and energies, per Cr or Co atom, are from rougher runs with fewer k-points, on the structure relaxed from parallel spins. Some spins of a parallel start turned over by themselves, so there is no relaxed parallel state to compare with. The list leaves out further states, from +119 up."]}}